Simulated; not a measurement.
{"property": "binding of a point defect to a dislocation", "host": "Ge", "host_structure": "diamond-cubic", "dislocation": "perfect screw dislocation", "burgers_vector": "1/2⟨110⟩, 4.02 Å long", "line": "⟨110⟩", "form": "glide set, reconstructed with a double period, which in r²SCAN lies 0.06 eV/Å above the lowest form found", "defect": "C in place of Ge", "series": ["Substitutes for Ge, and its vacancy, at the perfect screw dislocation (glide set) in Ge, by defect", "C in place of Ge at the dislocations of Ge, by dislocation", "Substitutional C at the perfect screw dislocation (glide set) in diamond-cubic elements, by host"], "definition": "The defect's energy in the perfect crystal less that at its best place found at the core, each over the same cell without it, so that a positive value means attraction. The defect is defined by the atoms added and removed, and may take any shape. The main value has the Fermi level 48% of the way up each method's own gap, which is about as near to the middle as the clean cores stay neutral in HSE06, and on each side the charge that HSE06 makes stable there, among those found. The cores' own bands keep their filling.", "cell": "A periodic cell of 576 atoms, 16.1 Å long along the line, has two straight dislocations of opposite sign. Each lies 20 Å from the nearest other, and the cell was strained to cancel its mean stress, except along the line. They were begun undissociated, and the cell is too small for widely split partials. One dislocation takes the defect.", "method": "Plane-wave PAW DFT in our DFT code, at 0 K, with no vibrations or spin–orbit coupling. Every run has a cutoff of 330 eV (the middle of its fade, and below the program's default for many elements), with our DFT code's larger frozen core for Ge, and Gaussian smearing of 0.01 eV. r²SCAN relaxed the structures, at its own lattice. The values in HSE06 and a dielectric-dependent r²SCAN hybrid (5.6% exact exchange, which is 1/ε∞ in r²SCAN) are single points on those. Each supercell's energy follows our DFT code's search for lower electronic states, magnetic ones included. The reference is a perfect supercell of 576 atoms with the same length along the line. Forces are under 0.02 eV/Å, at the k-point (¼, ¼, ¼). Charged cells have Kumagai and Oba's correction, with r²SCAN's static permittivity (a mean of 17.7), and the two cells are aligned by the potential at the atoms farthest from the cores. A charge counts only where our own test finds its carriers bound to the defect, and not spread through the cell or along a core. A carrier that only a hybrid's own relaxation would trap is missed.", "search": "At the core the learned potential PET-MAD made 63 relaxations, from unlike sites and from random leaps. At each charge of the main search another learned potential relaxed 43 starts. DFT relaxed 10 structures: the lowest of those and some sites picked for their strain or bonding, and at other charges its own lowest and some with a bond opened. The perfect crystal was searched likewise, with 3 in DFT.", "known_errors": "This kind of calculation missed its small check against measurements. In Si, r²SCAN binds neutral O 44% and neutral B 90% more strongly than measured, and neutral Au 53% more weakly, though measurements average over sites. A weaker check of sites, mostly against images of nitride alloys, passed with 9 of 10: in eight cases in GaN, AlN and diamond (four from one experiment) r²SCAN puts the solute on the observed side of the core, as its size alone would, and in GaN it picks the dislocation that gathers more Al, but not the one that gathers more Mg. Binding energies in other hosts, and the charge levels, are unchecked. In 15 repeats, a cell with 1.8 times the atoms changed r²SCAN's binding by 0.025 eV (3%) on average, and by up to 0.08 eV (20%) for a charged dopant in GaAs. In 5, a longer line changed it by 0.016 eV (1%) on average. In 29 random cases, two searches from different seeds, one twice as wide and neither with exchanges of atoms, gave main values within 0.05 eV in 25. For a vacancy and an interstitial in SiC they differed by 0.6 and 0.7 eV (19 and 66%). In 6 cases the energy at some charge differed by over 0.1 eV, so the other charges and the levels are less sure. On 67 bindings in 14 semiconductors, r²SCAN in VASP differed by 0.024 eV (2%) on average, and at most by 0.18 eV (43%), for Cu in InP. That leaves out five in which VASP ended in another spin state, and those in which it gave no value. In 58 tests of r²SCAN, PBEsol and RPBE on small cells, these settings gave forces within 0.5% of those at 600 eV with the default cores.", "doubts": ["Some of these results are doubtful; see the notes after them."], "charge": {"at_the_core": 0, "in_the_perfect_crystal": 0}, "binding_energy_eV": {"r²SCAN": 0.28, "HSE06": 0.28, "dielectric-dependent r²SCAN hybrid": 0.29}, "agreement": "All find attraction. They span 0.01 eV, or 4% of their mean size.", "by_charge": {"+2": {"r²SCAN at the core": "leaves holes in a band", "r²SCAN in the perfect crystal": "leaves holes in a band"}, "0": {"r²SCAN at the core": "4 Ge at 2.05–2.14 Å, 0.0 μB", "r²SCAN in the perfect crystal": "4 Ge at 2.10–2.11 Å, 0.0 μB", "binding_eV": {"r²SCAN": 0.28, "HSE06": 0.28}}, "−2": {"r²SCAN at the core": "leaves electrons in a band", "r²SCAN in the perfect crystal": "leaves electrons in a band"}}, "charge_levels": {"about": "Transitions between the charges that count, in eV above the perfect crystal's valence edge, so with no shallow, hydrogen-like ones. HSE06 has only the charges that r²SCAN makes stable in or near its gap, at the core or in the crystal. The core's are given only within the window in which the clean core stays neutral, as judged by the clean array's bands and by opening a bond to trap two carriers.", "r²SCAN": {"crystal's_gap": 0.34, "in_the_perfect_crystal": "none found", "window": [0.05, 0.15], "at_the_core": "none found", "binding_eV_with_the_Fermi_level_at_the_window's_ends": [0.28, 0.28]}, "HSE06": {"crystal's_gap": 0.77, "in_the_perfect_crystal": "none found", "window": [0.17, 0.42], "at_the_core": "none found", "binding_eV_with_the_Fermi_level_at_the_window's_ends": [0.28, 0.28]}}, "by_place": {"about": "r²SCAN's binding at each unlike place that it relaxed, with the charge 0 there and in the perfect crystal. It leaves out 1 where the defect didn't hold that charge or the other dislocation changed, which may be lower.", "columns": ["x from the core's middle (Å)", "y", "the clean site's volume (% over the crystal's)", "nearest atoms", "binding (eV)"], "rows": [[-4.2, 0.5, -3.3, "4 Ge at 2.05–2.14 Å", 0.28], [1.9, -3.8, -3.1, "4 Ge at 2.06–2.14 Å", 0.25], [3.0, 0.4, -0.3, "4 Ge at 2.06–2.17 Å", 0.15], [-9.8, -10.3, 0.3, "4 Ge at 2.10–2.11 Å", -0.02, "between the dislocations"], [0.8, -2.9, 5.5, "4 Ge at 2.10–2.15 Å", -0.35]]}, "structures_in_r²SCAN": {"about": "Of the main states. Atoms are given in Å from the guest, with z along the line, and at the core y normal to {111}. The crystal's nearest neighbours are 2.46 Å apart. A Löwdin charge depends on its basis, and suits only a comparison of the two places.", "clean_core": {"period_ang": 8.03, "in_8.03_ang_of_line": {"rings_of_3_4_5_or_7_atoms": {"5": 4, "7": 8}, "atoms_without_their_four_usual_neighbours": {}}, "shortest_and_longest_bonds_ang": {"Ge–Ge": [2.4, 2.64]}, "least_and_greatest_bond_angle_deg": [92, 126]}, "at_the_core": {"ang_from_the_core's_middle": 4.3, "clean_site's_Voronoi_volume_percent_over_the_crystal's": -3.3, "clean_site's_neighbours": {"Ge": 4}, "electron's_potential_energy_at_the_clean_site_over_the_far_atoms'_eV": 0.1, "nearest_atoms": "4 Ge at 2.05–2.14 Å", "ang_off_its_site": 0.05, "host_atoms_that_moved_over_0.3_bonds": 0, "Lowdin_charge_e": -0.63, "moment_added_to_the_cell_muB": 0.0, "atoms": ["C 0.00 0.00 0.00", "Ge -1.92 -0.73 0.10", "Ge 1.03 -0.74 -1.62", "Ge 0.03 2.11 -0.24", "Ge 1.13 -0.65 1.70", "Ge 3.40 0.14 1.01", "Ge 3.35 0.09 -1.57", "Ge 1.38 -3.22 -1.27", "Ge -1.11 3.18 1.70", "Ge -3.27 -0.02 -1.91", "Ge -2.04 -3.23 0.46", "Ge -3.27 -0.03 2.05", "Ge 0.15 0.01 3.93", "Ge 0.15 0.01 -3.93", "Ge 2.26 3.29 -0.57", "Ge -1.09 3.18 -2.24", "Ge 1.35 -3.14 2.59"]}, "in_the_perfect_crystal": {"nearest_atoms": "4 Ge at 2.10–2.11 Å", "ang_off_its_site": 0.0, "host_atoms_that_moved_over_0.3_bonds": 0, "Lowdin_charge_e": -0.61, "moment_added_to_the_cell_muB": 0.0, "relaxation_volume_from_the_cell's_pressure_ang3": -27.0, "atoms": ["C 0.00 0.00 0.00", "Ge 0.00 2.10 0.00", "Ge -1.98 -0.70 0.00", "Ge 0.99 -0.70 1.72", "Ge 0.99 -0.70 -1.72", "Ge -1.13 3.18 1.96", "Ge -3.38 0.01 1.96", "Ge -1.13 3.18 -1.96", "Ge -3.38 0.01 -1.96", "Ge 2.27 3.18 0.00", "Ge 1.12 -3.20 1.95", "Ge -2.25 -3.20 0.00", "Ge 3.39 0.01 1.95", "Ge 1.12 -3.20 -1.95", "Ge 3.39 0.01 -1.95", "Ge -0.01 0.00 -3.92", "Ge -0.01 0.01 3.92"]}}, "notes_on_the_results": {"doubts": ["In r²SCAN the clean cell would itself take up charge at that Fermi level, so the neutral line isn't the true reference there.", "Our DFT code warned of gap_may_close in HSE06 and the dielectric-dependent r²SCAN hybrid."]}, "run_times": ["r²SCAN relaxation of the host alone in the dipole's cell, with a search for lower electronic states, in our DFT code (576 atoms): 391 s on 32 vCPUs (AMD EPYC).", "a search of a defect's sites and shapes, with the learned potential PET-MAD, 2 runs (576 atoms): 194 to 297 s each on 16 vCPUs (AMD EPYC).", "r²SCAN relaxation of the defect in the dipole's cell, with a search for lower electronic states, in our DFT code, 10 runs (576 atoms): 28 to 112 s each on one H100.", "relaxations with a learned potential, and not DFT, 6 runs (576 atoms): 4 to 9 s each on one shared H100.", "HSE06 single point of the defect in the dipole's cell, with a search for lower electronic states, in our DFT code (576 atoms): 52 s on one H100.", "HSE06 single point of the host alone in the dipole's cell, with a search for lower electronic states, in our DFT code (576 atoms): 47 s on one H200.", "r²SCAN relaxation of carriers that the clean core traps, in the dipole's cell, with a search for lower electronic states, in our DFT code, 2 runs (576 atoms): 489 to 642 s each on 32 vCPUs (AMD EPYC).", "dielectric-dependent r²SCAN hybrid single point of the defect in the dipole's cell, with a search for lower electronic states, in our DFT code (576 atoms): 66 s on one H100.", "dielectric-dependent r²SCAN hybrid single point of the host alone in the dipole's cell, with a search for lower electronic states, in our DFT code (576 atoms): 63 s on one H100.", "r²SCAN relaxation of the host alone in the perfect supercell, with a search for lower electronic states, in our DFT code (576 atoms): 359 s on 32 vCPUs (AMD EPYC).", "r²SCAN relaxation of the defect in the perfect supercell, with a search for lower electronic states, in our DFT code, 3 runs (576 atoms): 578 to 814 s each on 32 vCPUs (AMD EPYC, Intel Xeon).", "HSE06 single point of the defect in the perfect supercell, with a search for lower electronic states, in our DFT code (576 atoms): 44 s on one H200.", "HSE06 single point of the host alone in the perfect supercell, with a search for lower electronic states, in our DFT code (576 atoms): 46 s on one H200.", "dielectric-dependent r²SCAN hybrid single point of the defect in the perfect supercell, with a search for lower electronic states, in our DFT code (576 atoms): 64 s on one H200.", "dielectric-dependent r²SCAN hybrid single point of the host alone in the perfect supercell, with a search for lower electronic states, in our DFT code (576 atoms): 62 s on one H200."]}